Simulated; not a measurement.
{"formula": "Nb14SnSb", "space_group": "Cmmm", "property": "Mössbauer parameters", "of": {"nucleus": "121Sb"}, "method": {"name": "r²SCAN", "program": "dft", "known_error": "In our tests its isomer shifts missed 16 measured ones by 0.5 mm/s on average, and its quadrupole couplings missed 83 measured ones of various elements, three of them Sb's, by 10% in the median."}, "notes": ["The parameters are for atoms at rest. Velocities are for the γ ray of 37.13 keV. The coupling is eQVzz, for the ground level's tabulated quadrupole moment Q of −543 mb (Stone, IAEA, INDC(NDS)-0833, 2021).", "The isomer shift is against InSb, from the density at the nucleus by a straight line that is fitted to the measured shifts of 16 sites. In our tests that line put InSb itself at +0.47 mm/s, and not at zero. How well it ranks similar crystals hasn't been tested.", "Spin–orbit coupling is left out, which can move the gradients at and beside Sn and Sb. In our tests it moved some heavy elements' by next to nothing, and Bi's in Bi₂Se₃ by over half.", "Where the asymmetry is near 1, the signs and Vzz's axis say little."], "values": {"sites": {"Sb": {"isomer_shift_mm_per_s": 2.6, "quadrupole_coupling_mm_per_s": 1.14, "Vzz_1e21_V_per_m2": 2.61, "asymmetry": 0.99}}}, "structure": {"cell": {"a": 6.919, "b": 9.181, "c": 9.258}, "sites": [["Nb", "2a", 0, 0, 0], ["Nb", "2b", 0.5, 0, 0], ["Nb", "4e", 0.25, 0.25, 0], ["Nb", "4f", 0.25, 0.25, 0.5], ["Nb", "8n", 0, 0.2503, 0.2567], ["Nb", "8o", 0.249, 0, 0.2416], ["Sn", "2c", 0.5, 0, 0.5], ["Sb", "2d", 0, 0, 0.5]], "relaxed_in": "r²SCAN", "starting_structure": "a calculated one from the Alexandria database"}, "ground_state": {"method": "r²SCAN", "program": "dft", "energy_above_hull_meV_per_atom": 58, "magnetic_order": "none"}, "notes_on_the_results": {"notes": ["At Sb the asymmetry is so near 1 that the quadrupole coupling and Vzz have no sign.", "By Löwdin's projections, Sb's valence shell holds 1.38 s and 3.47 p electrons, of which the p orbital along the axis of Vzz holds 1.17 electrons, and the two across it 1.15 each on average. These counts move charge from anions to cations, so they compare only between sites with like neighbours, and to about 0.03 electron. In our tests an imbalance of under 0.2 electron followed the gradient poorly. In a few test crystals an s electron was worth about −19 mm/s of shift, and a p electron +1."]}, "run_times": {"this_property": ["r²SCAN single point with electric field gradients, 2 runs (16 atoms): 14 s (648 k-points) and 19 s (294 k-points) on 16 vCPUs.", "r²SCAN single point (16 atoms, 768 k-points): 23 s on 16 vCPUs (AMD EPYC).", "Together these used 15 vCPU-minutes."]}}